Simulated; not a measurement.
{"formula": "Ba2PbUO6", "space_group": "Fm-3m", "property": "infrared spectrum", "method": {"name": "r²SCAN, from the harmonic vibrations at Γ and the Born charges", "program": "dft", "known_error": "In our tests of r²SCAN on 200 measured infrared and Raman lines of 41 crystals, half of the frequencies were within 1.6% and nine in ten within 7%, soft ones worst, but no intensity was compared with a measurement."}, "notes": ["By symmetry, the optical modes are A1g + Eg + 2T2g, seen in Raman spectra alone; 4T1u, seen in infrared spectra alone; and T1g + T2u, seen in neither.", "Only a few kinds of bond are examined in naming a mode's motion, so it may also stretch others.", "The lines are at their harmonic, transverse frequencies, and a negative one is imaginary. Stability away from Γ wasn't calculated. Intensities are areas, averaged over directions and for a mole of the formula as it's written. A relative one has the largest as 100, and is null where symmetry forbids the line. Only the main shares of the kinetic energy are given.", "In our test on UO₂F₂, two programs' U–O stretches differed by 5 to 7%.", "The values leave out spin–orbit coupling.", "The remaining notes are on the crystal's structure and ground state.", "Where empty 5f levels set the gap, that in r²SCAN can be far narrower than a hybrid functional's, and we haven't tested it against measurement.", "With spin–orbit coupling a gap in r²SCAN is usually too narrow, so it needn't be nearer the real one than the gap without."], "caution": "Some of these results are doubtful; see the notes after them.", "structure": {"cell": {"a": 8.961}, "sites": [["Ba", "8c", 0.25, 0.25, 0.25], ["Pb", "4a", 0, 0, 0], ["U", "4b", 0.5, 0.5, 0.5], ["O", "24e", 0.2686, 0, 0]], "relaxed_in": "r²SCAN", "starting_structure": "a calculated one from the Materials Project"}, "values": {"infrared_active_lines": 4, "strongest_line_cm-1": null, "as_calculated_for_the_unstable_structure": {"strongest_line_cm-1": 463, "its_intensity_km_per_mol": 10696, "total_intensity_km_per_mol": 12534, "highest_polar_longitudinal_frequency_cm-1": 647, "lines": [{"frequency_cm-1": -175, "symmetry": "T1g", "relative_intensity": null, "raman_active": false, "kinetic_energy": "O 100%", "motion": "turns UO₆ groups"}, {"frequency_cm-1": -55, "symmetry": "T1u", "relative_intensity": 11, "raman_active": false, "kinetic_energy": "Ba 55%, O 30%"}, {"frequency_cm-1": 8, "symmetry": "T2g", "relative_intensity": null, "raman_active": true, "kinetic_energy": "Ba 94%"}, {"frequency_cm-1": 119, "symmetry": "T1u", "relative_intensity": 6, "raman_active": false, "kinetic_energy": "Pb 72%"}, {"frequency_cm-1": 127, "symmetry": "T2u", "relative_intensity": null, "raman_active": false, "kinetic_energy": "O 100%", "motion": "bends UO₆ groups"}, {"frequency_cm-1": 220, "symmetry": "T1u", "relative_intensity": 0, "raman_active": false, "kinetic_energy": "O 59%, U 36%", "motion": "bends UO₆ groups"}, {"frequency_cm-1": 270, "symmetry": "T2g", "relative_intensity": null, "raman_active": true, "kinetic_energy": "O 94%", "motion": "bends UO₆ groups"}, {"frequency_cm-1": 463, "symmetry": "T1u", "relative_intensity": 100, "raman_active": false, "kinetic_energy": "O 87%", "motion": "stretches U–O antisymmetrically"}, {"frequency_cm-1": 466, "symmetry": "Eg", "relative_intensity": null, "raman_active": true, "kinetic_energy": "O 100%", "motion": "stretches U–O antisymmetrically"}, {"frequency_cm-1": 727, "symmetry": "A1g", "relative_intensity": null, "raman_active": true, "kinetic_energy": "O 100%", "motion": "stretches U–O symmetrically"}]}}, "ground_state": {"method": "r²SCAN", "program": "dft", "energy_above_hull_meV_per_atom": 115, "magnetic_order": "none"}, "notes_on_the_results": {"notes": ["No line or strength counts as a value, since the structure is unstable.", "The Born charges, as means over directions and each element's atoms, are 2.78 for Ba, 3.96 for Pb, 6.05 for U and −2.60 for O. A line's dipole needn't follow from the mean Born charges, since their principal values run from −5.34 to −1.22 for O.", "An imaginary frequency means that in r²SCAN the crystal would distort along that vibration. Moving the atoms along the vibration at 175i cm⁻¹ would lower the space group to I4/m, R-3 or C2/m, or further, depending on how its components are combined."]}, "run_times": {"this_property": ["r²SCAN DFPT Γ-point phonons, permittivity and Born charges with their ground state (10 atoms, 5×5×5 k-mesh, 6×6×6 k-mesh for the field's response in a reduced basis, 10×10×10 k-mesh for the sum of the electric susceptibility): 96 s on 16 vCPUs (Intel Xeon)."]}}